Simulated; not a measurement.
{"formula": "BaLa2Mg2In2", "space_group": "R-3m", "property": "Bader charges", "method": {"name": "r²SCAN, with Bader's analysis of the density", "program": "our DFT code", "known_error": "In our tests on over 100 crystals, our DFT code's and VASP's mean charges of an element differed by 0.01 e in the median, and by about 0.3 e at most, in perchlorates, where our DFT code's match a calculation with all the electrons."}, "notes": ["A Bader charge is not an oxidation state: in a salt it's usually smaller, and in an alloy it also counts how the atoms share the space.", "Our own script averages the atoms' charges, and gives any maximum of the density on a bond between two like atoms of a non-metal or metalloid to those atoms.", "Electrons between the atoms, as in an electride, count as an atom's unless the density has a maximum there."], "structure": {"cell": {"a": 5.1, "c": 30.791}, "sites": [["Ba", "3a", 0, 0, 0], ["La", "6c", 0, 0, 0.136], ["Mg", "6c", 0, 0, 0.4201], ["In", "6c", 0, 0, 0.2521]], "relaxed_in": "r²SCAN", "starting_structure": "a calculated one from the Alexandria database"}, "values": {"mean_charges_e": {"Ba": 1.24, "La": 0.86, "Mg": 1.09, "In": -2.57}, "mean_basin_volumes_Å3": {"Ba": 33.6, "La": 30.0, "Mg": 13.5, "In": 55.4}}, "ground_state": {"method": "r²SCAN", "program": "our DFT code", "energy_above_hull_meV_per_atom": 78, "magnetic_order": "none"}, "run_times": {"this_property": ["Our DFT code, r²SCAN single point with Bader charges (7 atoms, 400 k-points): 11 s on 4 vCPUs (AMD EPYC)."]}}